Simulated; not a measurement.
{"formula": "SrO", "space_group": "Fm-3m", "property": "the electronic and static permittivities, Born charges and optical vibrations at Γ", "method": {"name": "the dielectric response, starting from the crystal as relaxed in PBE+D3", "program": "our DFT code", "run_in": "PBE+D3", "as_run": ["Our DFT code calculated the response to a field and the vibrations at Γ by perturbation theory in PBE+D3, for the relaxed crystal."], "by_quantity": ["birefringence: PBE+D3, of the electrons alone, at long wavelengths; in size", "refractive index: PBE+D3, of the electrons alone, at long wavelengths"], "in_general": "Perturbation theory gives the electronic permittivity and, except in most magnets, the Born charges. Where it can't take the ground state's functional, another stands in. Harmonic vibrations give the ions' part. Against measurements, r²SCAN's electronic permittivity was typically 5% off (HSE06's 2%), at worst 31% high or 66% low, and the top frequency 3%. Across 120 crystals, r²SCAN's static permittivity was typically 4% off below 20, and 21% above. Our DFT code gives the electrons' response and force constants. A repeat uses VASP. Our own scripts take slopes where runs give only forces or Berry phases, impose symmetry and sum rules, find the modes, and apply Gonze and Lee's formulas."}, "notes": ["Our DFT code calculated the response to a field and the vibrations at Γ by perturbation theory in PBE+D3, for the relaxed crystal."], "values": {"electronic_permittivity": 3.8, "static_permittivity": 19.0, "refractive_index": 1.948, "birefringence": 0, "lowest_optical_vibration_at_Γ_in_cm⁻¹": 205, "highest_vibration_at_Γ_without_the_longitudinal_shift_in_cm⁻¹": 205, "highest_vibration_at_Γ_with_the_longitudinal_shift_in_cm⁻¹": 459}, "structure": {"cell": {"a": 5.149}, "sites": [["Sr", "4a", 0, 0, 0], ["O", "4b", 0.5, 0.5, 0.5]], "relaxed_in": "PBE+D3", "starting_structure": "a measured one from the Crystallography Open Database"}, "notes_on_the_results": {"notes": ["Electronic permittivity ε∞, with the ions held: 3.80. Well below the gap and above the vibrations, the mean gives a refractive index of 1.948.", "Born charges in e, as means over directions: Sr +2.45, O −2.45.", "Static permittivity, with the ions free and the cell held: 19.0. The ions' part comes from the vibration at 205 cm⁻¹, whose kinetic energy is 85% O and 15% Sr.", "Optical vibrations at Γ, without the longitudinal shift, in cm⁻¹: 205* (×3). Those marked * are infrared-active. With the field that a long polar wave brings, the highest frequency in any direction is 459 cm⁻¹."]}, "run_times": {"this_calculation": ["Our DFT code, PBE+D3 DFPT Γ-point phonons, permittivity and Born charges with their ground state (2 atoms, 7×7×7 k-mesh, 8×8×8 k-mesh for the field's response in a reduced basis): 5 s on 4 vCPUs (Intel Xeon)."]}}